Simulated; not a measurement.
{"formula": "Ba2BiFeO5", "space_group": "Cmc2_1", "property": "electric field gradients and quadrupole couplings", "method": {"name": "r²SCAN+U (U = 2.5 eV on Fe)", "program": "dft", "known_error": "In our tests on 74 crystals, none a known magnet or with a U, 83 quadrupole couplings lay typically 10% from the measured ones, but small ones can be far off, and in four salts with nearly degenerate d orbitals Fe's Mössbauer splittings were mostly 1.6 to 3 times too large."}, "notes": ["The gradients are for atoms at rest. Vzz is the tensor's principal value of largest size. A coupling is the size of eQVzz/h, for the isotope's tabulated quadrupole moment Q (Stone, IAEA, INDC(NDS)-0833, 2021, and for Bi arXiv:2503.19488). A site's number counts its element's sites in the structure's order. The gradients are calculated with harder PAW data than usual, which can change the gradients at elements other than Bi by about a tenth.", "Spin–orbit coupling is left out, which can move the gradients at and beside Bi. In our tests it moved some heavy elements' by next to nothing, and Bi's in Bi₂Se₃ by over half.", "The gradients are those of the magnetic state, whose order, uneven filling of the orbitals or slight distortion can give a site a gradient or an asymmetry that the structure's symmetry forbids. Where it makes a site's atoms differ, the largest is given. An NQR line leaves out the hyperfine field of that order, which would split it.", "The remaining notes are on the crystal's structure and ground state.", "In our tests on oxides, the gap in r²SCAN with a U missed measured ones by 0.5 eV on average, and was about as often too wide as too narrow.", "r²SCAN+U can choose the wrong magnetic order, or give one to a crystal that really has none."], "values": {"sites": {"Ba1": {"Vzz_1e21_V_per_m2": -18.6, "asymmetry": 0.56, "isotope": "137Ba", "quadrupole_coupling_size_MHz": 106, "highest_NQR_line_MHz": 55.7}, "Ba2": {"Vzz_1e21_V_per_m2": 6.22, "asymmetry": 0.4, "isotope": "137Ba", "quadrupole_coupling_size_MHz": 35.5, "highest_NQR_line_MHz": 18.2}, "Bi": {"Vzz_1e21_V_per_m2": -60.2, "asymmetry": 0.18, "Vzz_axis": "towards a neighbouring O", "isotope": "209Bi", "quadrupole_coupling_size_MHz": 615, "highest_NQR_line_MHz": 102}, "Fe": {"Vzz_1e21_V_per_m2": 7.34, "asymmetry": 0.63}, "O1": {"Vzz_1e21_V_per_m2": 5.56, "asymmetry": 0.11, "isotope": "17O", "quadrupole_coupling_size_MHz": 3.44, "highest_NQR_line_MHz": 1.03}, "O2": {"Vzz_1e21_V_per_m2": -4.5, "asymmetry": 0.72, "isotope": "17O", "quadrupole_coupling_size_MHz": 2.78, "highest_NQR_line_MHz": 0.772}, "O3": {"Vzz_1e21_V_per_m2": -1.99, "asymmetry": 0.75, "isotope": "17O", "quadrupole_coupling_size_MHz": 1.23, "highest_NQR_line_MHz": 0.34}, "O4": {"Vzz_1e21_V_per_m2": 8.03, "asymmetry": 0.25, "isotope": "17O", "quadrupole_coupling_size_MHz": 4.97, "highest_NQR_line_MHz": 1.47}, "O5": {"Vzz_1e21_V_per_m2": 3.06, "asymmetry": 0.72, "isotope": "17O", "quadrupole_coupling_size_MHz": 1.89, "highest_NQR_line_MHz": 0.524}}}, "structure": {"cell": {"a": 3.574, "b": 14.567, "c": 12.075}, "sites": [["Ba", "4a", 0, 0.0902, 0], ["Ba", "4a", 0, 0.154, 0.3221], ["Bi", "4a", 0, 0.1973, 0.6031], ["Fe", "4a", 0, 0.4603, 0.2429], ["O", "4a", 0, 0.0099, 0.6876], ["O", "4a", 0, 0.2691, 0.9793], ["O", "4a", 0, 0.3303, 0.2367], ["O", "4a", 0, 0.3342, 0.6517], ["O", "4a", 0, 0.4907, 0.884]], "relaxed_in": "r²SCAN+U (U = 2.5 eV on Fe)", "starting_structure": "a calculated one from the Alexandria database"}, "ground_state": {"method": "r²SCAN+U", "program": "dft", "energy_above_hull_meV_per_atom": 80, "magnetic_order": "antiferromagnetic"}, "notes_on_the_results": {"notes": ["By Löwdin's projections, Bi's p orbital along the axis of Vzz holds 0.66 electrons, and the two across it 0.56 each on average. These counts move charge from anions to cations, so they compare only between sites with like neighbours, and to about 0.03 electron. In our tests an imbalance of under 0.2 electron followed the gradient poorly."]}, "run_times": {"this_property": ["r²SCAN+U single point with electric field gradients (36 atoms, 60 k-points, spin-polarised, 800 eV cutoff): 3.5 min on 16 vCPUs (AMD EPYC).", "r²SCAN+U single point (36 atoms, 60 k-points, spin-polarised): 75 s on 16 vCPUs (AMD EPYC).", "Together these used 77 vCPU-minutes."]}}